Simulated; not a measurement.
{"formula": "Ag3MgF6", "space_group": "P2_1/c", "property": "surface energy and band edges", "of": {"face": "(0 0 1)", "terminations": ["2 F, with AgMg at 0.54 Å beneath it as cut", "F, with Ag at 0.29 Å beneath it as cut"]}, "method": {"name": "r²SCAN on a slab, with HSE06 for the band edges that are marked so", "program": "dft", "known_error": "Magnets with a gap are untested, and on ten faces of other crystals ionisation energies were on average 0.8 eV too low in r²SCAN and 0.4 eV off in HSE06, and up to 1.7 and 1.1 too low."}, "notes": ["The slab was started in the crystal's magnetic order, and no other was tried at the face.", "The moments are sizes, for each element's outermost atoms, however deep those lie. Each is within a sphere whose radius is about 0.4 of its atom's shortest bond, so a change in that bond at the face changes the value by that alone.", "The cut breaks 16.4 Ag–F (2.40 to 2.68 Å) and 3.3 Mg–F (1.96 Å) bonds per nm², for the two new faces together.", "The slab's two sides differ, so its energy and stress are their means, and any pair of numbers is in the order of the terminations.", "The slab's atoms weren't shaken in DFT, so any distortion that orders the orbitals at the face may have been missed. In our tests with a U on six faces whose ions have a choice of orbitals, shaking lowered two surface energies, by 12 and 23%.", "The slab is bare and stoichiometric. A learned potential (PET-OMat) chose its cut and starting positions, from which r²SCAN relaxed it, with its middle held. A reconstruction may have been missed.", "The remaining notes are on the crystal's structure and ground state.", "r²SCAN can choose the wrong magnetic order, or give one to a crystal that really has none."], "caution": "Some of these results are doubtful; see the notes after them.", "values": {"mean_surface_energy_J_per_m2": 0.46, "ionisation_energy_eV": [6.43, 7.22], "electron_affinity_eV": [6.12, 6.92], "ionisation_energy_hse06_eV": [7.27, 7.92], "electron_affinity_hse06_eV": [5.65, 6.3], "mean_tensile_surface_stress_averaged_over_directions_N_per_m": 0.1, "outer_atoms_move_out_from_slab_middle_A": [{"F": -0.08}, {"F": 0.6}], "moment_within_spheres_of_topmost_atoms_μB": [{"Ag": 0.57}, {"Ag": 0.48}], "their_moment_within_spheres_in_the_crystal_μB": [{"Ag": 0.53}, {"Ag": 0.04}]}, "structure": {"cell": {"a": 5.428, "b": 5.624, "c": 10.036, "beta": 119.5}, "sites": [["Ag", "2a", 0, 0, 0], ["Ag", "4e", 0.2674, 0.0531, 0.7569], ["Mg", "2d", 0.5, 0, 0.5], ["F", "4e", 0.1897, 0.0346, 0.2897], ["F", "4e", 0.2644, 0.697, 0.0611], ["F", "4e", 0.3717, 0.2076, 0.0625]], "relaxed_in": "r²SCAN", "starting_structure": "a calculated one from the Alexandria database", "slab": {"atoms": 60, "thickness_A": 26.2, "surface_cell": {"a": 5.43, "b": 5.62, "gamma": 90.0}}}, "ground_state": {"method": "r²SCAN", "program": "dft", "energy_above_hull_meV_per_atom": 28, "magnetic_order": "ferromagnetic", "kind_of_order_is_decided_in_this_method": false}, "notes_on_the_results": {"notes": ["The surface stress isn't converged with thickness: a thinner slab gives -0.2 N/m.", "Another cut of this face gives 0.55 J/m².", "The remaining notes are on the crystal's structure and ground state.", "The magnetic order is undecided, since the lowest states are too close to rank with confidence.", "The gap depends on the order: in r²SCAN and on the same k-points, another state, with opposed spins and no net moment, has a gap that is 0.07 eV wider.", "Without a U, the gap in r²SCAN of a compound with moments on an open d shell can be several times too narrow."]}, "run_times": {"this_property": ["The learned potential PET-OMat, first guess at the structure, which DFT may not use (20 atoms): 15 s on 4 vCPUs (AMD EPYC).", "The learned potential PET-OMat, screening and relaxations of candidate slabs, 4 runs: from 2.0 min (at most 96 atoms, 1 face) to 5.1 min (at most 96 atoms, 14 faces) on 16 vCPUs (Intel Xeon), summing to 12 min.", "r²SCAN relaxation in a fixed cell, 7 runs (spin-polarised, cell with vacuum): from 63 s (60 atoms, 20 k-points, 3 steps) to 9.5 min (80 atoms, 6 k-points, 11 steps) on 16 vCPUs, summing to 22 min.", "r²SCAN single point, 14 runs (spin-polarised): from 20 s (20 atoms, 120 k-points) to 2.6 min (60 atoms, 30 k-points, cell with vacuum) on 16 vCPUs, summing to 15 min.", "r²SCAN single point with band energies, 4 runs (spin-polarised): from 7 s (20 atoms, 72 k-points, bands at 1 k-point) to 7.1 min (60 atoms, 24 k-points, bands at 29 k-points, cell with vacuum) on 16 vCPUs, summing to 14 min.", "r²SCAN single point with band energies (20 atoms, 24 k-points, bands at 1 k-point, spin-polarised): 16 s on 4 vCPUs (Intel Xeon).", "HSE06 single point with band energies (20 atoms, 24 k-points, bands at 4 k-points, spin-polarised): 37 s on 16 vCPUs (AMD EPYC).", "HSE06 single point, 3 runs (40 atoms, spin-polarised, cell with vacuum): from 2.6 min (6 k-points) to 2.9 min (9 k-points) on 16 vCPUs, summing to 8.2 min.", "Together these used 19 vCPU-hours.", "These runs were for 4 cuts of its faces together."]}}